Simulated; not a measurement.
{"formula": "BaCa2MgSi2O8", "space_group": "P-3", "property": "point defect", "of": {"defect": "Mg vacancy"}, "method": {"name": "r²SCAN supercell at one k-point, searched from several starting structures in PBEsol, corrected for its size, and set against HSE06's band edges", "program": "VASP 6.6.1, with our DFT code for the band edges and the permittivity, and pydefect 0.10.1 for the correction", "known_error": "This sort of defect wasn't checked systematically, but donors' levels deeper than 0.1 eV were 0.4 eV from measured ones on average, and anion vacancies' 0.6 eV, and localised holes were up to 0.8 eV too deep; formation energies were 0.5 eV off for Schottky and Frenkel pairs, nearly all in halides, and a like calculation of neutral oxygen vacancies was 0.8 eV off."}, "notes": ["Charges from +4 to −2 were calculated, in a supercell of 112 atoms whose images lie 10.9 Å apart. There, at one mean-value k-point, away from Γ, VASP relaxed 32 defect structures with PBEsol, and then, with r²SCAN, the best at each charge that the defect held. A relaxation stops, often at its first step in the second functional, once it is predicted to gain under 4 meV more in the first or 8 meV in the second, and that gain is counted. One that runs out of steps may have up to 50 meV left. The size correction (after Kumagai and Oba) uses a static permittivity of 10.2 to 13.8 by axis.", "At a charge of 0 or above, the vacancy's holes can bond the anions around it in many ways. So further starting structures brought those anions together, or moved one towards the empty site. The most promising new structures, if any, were also relaxed in r²SCAN, and count where it finds them clearly lower. A still lower one isn't ruled out.", "Each charge's spin was chosen at a k-point that splits degenerate levels, and in PBEsol unless another came close there, so a higher one may be the true one. Only the nearest neighbours are listed, so longer bonds may be left out. HSE06 often makes so wide a gap too narrow, by a few tenths of an eV or, in the widest, by over 2 eV, so levels may lie further from one edge or both than is given, and one just inside the true gap may be missed. The edges' error also passes into the formation energies of charged states, and of those with a shallow or localised carrier.", "The remaining notes are on the crystal's structure and ground state.", "The gap in r²SCAN is typically 20 to 30% too narrow, by our tests."], "caution": "Some of these results are doubtful; see the notes after them.", "structure": {"cell": {"a": 5.425, "c": 6.8}, "sites": [["Ba", "1a", 0, 0, 0], ["Ca", "2d", "1/3", "2/3", 0.3407], ["Mg", "1b", 0, 0, 0.5], ["Si", "2d", "1/3", "2/3", 0.7727], ["O", "2d", "1/3", "2/3", 0.0085], ["O", "6g", 0.1163, 0.3544, 0.6752]], "relaxed_in": "r²SCAN", "starting_structure": "a measured one from the Crystallography Open Database"}, "values": {"host_band_gap_eV": 6.93, "stable_charges": null, "transition_levels": [{"charges": "0/-1", "above_valence_band_eV": null, "below_conduction_band_eV": null}, {"charges": "-1/-2", "above_valence_band_eV": 1.74, "below_conduction_band_eV": 5.19, "kind": "hole localised at the defect"}], "formation_energy_with_fermi_level_at_valence_band_top_eV": {"+2": 3.3, "0": null, "-1": 5.26, "-2": 7.01}, "formation_energy_with_fermi_level_in_mid_gap_eV": 0.07, "growth_for_these_energies": {"favours_the_defect": "most", "chemical_potentials_from_elements_at_0_K_eV": {"Mg": -5.11}, "in_equilibrium_with": ["O₂ gas at 1000 K and 1 bar", "solid Ca₂SiO₄ from the Materials Project", "solid Ba₃CaSi₂O₈ from Alexandria", "solid BaCa₂Si₃O₉ from the Materials Project"]}, "opposite_growth": {"chemical_potentials_from_elements_at_0_K_eV": {"Mg": -0.9}, "in_equilibrium_with": ["elemental Si", "solid Ca₂SiO₄ from the Materials Project", "solid Ba₃CaSi₂O₈ from Alexandria", "solid MgO from the Materials Project"], "adds_to_formation_energy_eV": 4.2}, "unpaired_electrons": {"-1": 1, "-2": 0}, "capture_of_a_carrier": {"charge_before": -1, "captures": "electron", "zero_phonon_line_eV": 5.19, "relaxation_energy_eV": 1.62, "mean_phonon_energy_meV": 64, "huang_rhys_factor": 25.3, "classical_barrier_to_nonradiative_capture_eV": 1.96, "emission_peak_if_radiative_eV": 3.57, "emission_width_at_300_K_eV": 0.83}}, "ground_state": {"method": "r²SCAN", "program": "our DFT code", "energy_above_hull_meV_per_atom": 0, "magnetic_order": "none"}, "notes_on_the_results": {"notes": ["Aligned by the mean electrostatic potential, HSE06's valence-band top lies 0.79 eV below r²SCAN's, and its conduction-band bottom 0.15 eV above r²SCAN's, whose gap is 5.99 eV with the supercell's settings. Unless it is said below, a deep level stays put while those edges move, so its depth changes by that edge's shift.", "The level (0/−1) isn't given: a further hole may well be held like the one before it, but this method can't show how deeply. At the level (−1/−2) the hole is localised on a pair of O that were 2.98 Å apart. Its energy is taken from the orbital that it empties, in the distorted cell with that orbital filled, since r²SCAN would spread it out, and moves with the valence-band top from r²SCAN to HSE06.", "At a charge of −2, its 6 nearest O (at first 2.07 Å away) move about 0.1 Å outwards. At a charge of +2, with two unpaired electrons and 81% of the atoms' spin on two O, one Si atom nearby moves 1.0 Å away from the site, and then has 4 O at 1.59 to 1.78 Å, while one other Si atom moves 0.9 Å away from the site, and two O have formed a bond of 1.25 Å. At a charge of −1 the defect has the localised hole. It is shared by two O, which close from 2.98 to 2.33 Å and hold 45% of its orbital each.", "At a charge of −1 the defect can capture an electron from the conduction-band bottom, which frees 5.19 eV. The atoms then move, by 4.1 amu^½ Å in mass-weighted distance, and give 1.62 eV to phonons, so the emission peaks at 3.57 eV. Of that relaxation, 0.37 eV is the correction for the cell's size, mostly for the ions' polarisation beyond it. The motion and its forces are only those within the cell. By the forces that set off that motion, the phonons' mean energy is 64 meV, and so the Huang–Rhys factor is 25. That makes the band 0.76 eV wide at half its height in the cold, and 0.83 eV at 300 K. The two states' parabolas cross 2.0 eV up, which is the classical barrier to capture without light. Any error in HSE06's gap passes into these energies. Stiff modes rule the phonons' mean energy, so the Huang–Rhys factor is a lower bound. In our tests in GaN, this method's emission peaks were 0.15 to 0.9 eV too low.", "These further numbers aren't settled. A state at a charge of +3 isn't counted, since this method can't put a further, loosely held hole on the same footing as the trapped first one. A state at a charge of −1 isn't counted, since some of the charge is in a band. If they are counted, then by r²SCAN's own states, at +4, +3, +2, +1, 0, −1 and −2, without the trapped one, (+3/+2) lies 0.30 eV above the valence-band top, the metastable (0/−1) lies 0.33 eV above the valence-band top and (+2/−2) lies 0.93 eV above the valence-band top. A carrier in a wide orbital is counted from its band edge there, and moves with it from r²SCAN to HSE06. The energy of so spread a hole depends on the cell. At its one k-point, the perfect crystal's highest filled level lies 0.03 eV below the valence-band top.", "By this method a hole also traps itself in the perfect crystal, by 1.03 eV, so no more than the rest of its depth binds it to the defect. Whether a charge more positive than 0 is stable isn't known, since that turns on an energy that this method can't give.", "These numbers aren't settled, and are only for information. The charges that came out stable are +2, −1 and −2. With the Fermi level at the valence-band top, the formation energy came out at 4.36 eV at a charge of +1 and 5.07 eV or less at 0. A bound isn't a run's energy, but that of the next charge with a weakly bound carrier added. Counted from the valence-band top, the runs put the level (+2/−1) at 0.65 eV.", "O₂ is taken as no richer than at 1000 K and 1 bar, and all else is at 0 K. With the Fermi level less than 3.43 eV below the conduction-band bottom its energy is below zero, so it would form until it had pushed the Fermi level back.", "The remaining notes are on the crystal's structure and ground state.", "Learned potentials relaxed some other structures of this formula and put them higher, and DFT didn't calculate them, so one may still be lower."]}, "run_times": {"this_property": ["Our DFT code, r²SCAN single point (14 atoms, 72 k-points): 8 s on 4 vCPUs (AMD EPYC).", "Our DFT code, HSE06 single point with band energies (14 atoms, 36 k-points, bands at 1 k-point): 34 s on 16 vCPUs (AMD EPYC).", "Our DFT code, r²SCAN single point with band energies (14 atoms, 135 k-points, bands at 4 k-points): 8 s on 4 vCPUs (AMD EPYC).", "Our DFT code, r²SCAN DFPT Γ-point phonons, permittivity and Born charges with their ground state (14 atoms, 72 k-points, further k-points of its own for the field's response): 18 s on 16 vCPUs (AMD EPYC).", "pydefect, finite-size charge corrections, 39 runs: 2 to 4 s each on 4 vCPUs, summing to 1.7 min.", "Its runs, timed or not, include those on the perfect crystal, and any on an element, but not those behind its hull of competing phases."]}}